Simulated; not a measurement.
{"formula": "Ti2CoNi", "space_group": "P4/mmm", "property": "plasma frequency and Fermi velocity", "method": {"name": "r²SCAN", "program": "The DFT code and BoltzTraP2 26.3.1", "known_error": "In our tests on 28 metals, its plasma frequencies missed the measured ones by 13% in the median and were mostly too high, most of all in the magnets Fe and FeSn, at 1.7 and 2.6 times the measured."}, "notes": ["BoltzTraP2 interpolated the bands from 336 irreducible k-points. The sums over the Fermi surface are at 300 K, without spin–orbit coupling, averaged over magnetic domains. The plasma frequency is Drude's, unscreened. All electrons are taken to have one mean free path λ, which isn't calculated. Correlations that make electrons heavier are left out.", "These are the figures of the magnetic order that is given, and can change much with that order.", "The remaining notes are on the crystal's structure and ground state.", "r²SCAN puts the magnetic metals Cr, Fe and Co too low in energy beside many of their compounds, so one that has been made can seem unstable, most of all where that element is among its competing phases.", "r²SCAN can give a metal moments that are too large, or that the real one lacks, and can choose the wrong order."], "caution": "The crystal's structure or ground state is in some doubt; see the notes after the results.", "values": {"plasma_frequency_eV": 3.67, "rms_fermi_velocity_1e5_m_per_s": 2.97, "resistivity_times_mean_free_path_1e-16_ohm_m2": 11.6, "lowest_plasma_frequency_eV": 3.15, "highest_plasma_frequency_eV": 4.53, "resistivity_times_mean_free_path_along_best_axis_1e-16_ohm_m2": 7.61, "resistivity_times_mean_free_path_along_worst_axis_1e-16_ohm_m2": 15.7}, "structure": {"cell": {"a": 4.238, "c": 2.977}, "sites": [["Ti", "2e", 0, 0.5, 0.5], ["Co", "1a", 0, 0, 0], ["Ni", "1c", 0.5, 0.5, 0]], "relaxed_in": "r²SCAN", "starting_structure": "a calculated one from the Alexandria database"}, "ground_state": {"method": "r²SCAN", "program": "dft", "energy_above_hull_meV_per_atom": 47, "magnetic_order": "antiferromagnetic"}, "notes_on_the_results": {"notes": ["The plasma frequency is 3.15 eV in the ab plane and 4.53 along c, with a root mean square of 3.67. On their own k-mesh, these sums have 0.78 states per eV and atom at the Fermi level.", "The resistivity times λ is 15.7 × 10⁻¹⁶ Ω m² in the ab plane and 7.61 along c, with a harmonic mean of 11.6.", "The remaining notes are on the crystal's structure and ground state.", "Another structure of this formula, one from the Materials Project in space group P4/mmm too but with its atoms arranged differently, lies 8 meV per atom below the crystal."]}, "run_times": {"this_property": ["r²SCAN single point with band energies, 3 runs (8 atoms, 1,920 k-points, spin-polarised): from 32 s (bands at 130 k-points) to 45 s (bands at 320 k-points) on 16 vCPUs (Intel Xeon), summing to 2.0 min.", "BoltzTraP2, band interpolation and Boltzmann transport, 2 runs (8 atoms): 11 s (14 bands, 336 irreducible k-points) and 12 s (16 bands, 130 irreducible k-points) on 4 vCPUs (Intel Xeon).", "Together these used 34 vCPU-minutes."]}}